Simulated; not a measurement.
{"formula": "Gd3VO7", "space_group": "C222_1", "property": "altermagnetism and spin splitting", "method": {"name": "r²SCAN", "program": "dft", "known_error": "Its classing of a given order agreed with a second analysis for all 137 antiferromagnets in our tests, and r²SCAN overstated the largest splitting by 40% in the one metal that we set against photoemission (Yang et al., arXiv:2405.12575)."}, "notes": ["These values belong to the calculated collinear order, which may well not be the real one, and another order would have others.", "A mean splitting is over a k-mesh with points where symmetry allows no splitting, which in our tests made it typically 5% too low, and can hide most of a small one.", "The remaining notes are on the crystal's structure and ground state.", "The gap in r²SCAN is typically 20 to 30% too narrow, by our tests.", "r²SCAN can choose the wrong magnetic order, or give one to a crystal that really has none."], "caution": "Some of these results are doubtful; see the notes after them.", "structure": {"cell": {"a": 7.574, "b": 10.435, "c": 7.337}, "sites": [["Gd", "4a", 0.0502, 0, 0], ["Gd", "8c", 0.2306, 0.2726, 0.7631], ["V", "4a", 0.5086, 0, 0], ["O", "4b", 0, 0.1296, 0.25], ["O", "4b", 0, 0.556, 0.25], ["O", "4b", 0, 0.8604, 0.25], ["O", "8c", 0.1612, 0.3776, 0.0475], ["O", "8c", 0.1961, 0.3777, 0.4795]], "relaxed_in": "r²SCAN", "starting_structure": "a guess, made by putting other elements into another crystal's structure, and relaxing or resizing it with learned potentials"}, "values": {"is_altermagnet": true, "largest_spin_moment_within_a_sphere_μB": 6.86, "wave_type": "d", "mean_splitting_in_the_top_1_eV_of_filled_states_eV": 0.014, "mean_splitting_in_the_bottom_1_eV_of_empty_states_eV": 0.003, "largest_splitting_in_those_filled_states_eV": 0.08, "is_clearly_below_other_sorts_of_order": false, "best_other_order_less_best_altermagnet_meV_per_magnetic_atom": 0.0}, "ground_state": {"method": "r²SCAN", "program": "dft", "energy_above_hull_meV_per_atom": 75, "magnetic_order": "antiferromagnetic", "kind_of_order_is_decided_in_this_method": false}, "notes_on_the_results": {"notes": ["In the calculated order, spins are parallel out to 3.48 Å, and opposed in all of the Gd2–Gd2 pairs at 3.50 Å and in all of the Gd1–Gd2 pairs at 3.60 Å. An element's sites are numbered as they come in the structure. The real crystal's pattern can be another.", "It is an altermagnet, of d-wave type. No translation or inversion takes one spin's atoms to the other's, but a twofold rotation does. So the two spins' bands are split, with a sign that changes across two surfaces through Γ. Of the orders that were searched, the best that isn't an altermagnet lies within 0.5 meV per Gd of it, which is too close to rank. That compares the best order of each sort on the structure and k-points of the search's rougher runs, and so leaves out what each gains by relaxing. An order that alternates from cell to cell is no altermagnet. For each of the 5 distinct ways to double the cell, the one that is most like this order was also run, with no atom moved from this order's own relaxed structure. The lowest of those, which alternates across the (001) planes, lies within 0.5 meV per Gd of it, which is too close to rank. The energy that is given for the best other order counts the lowest of the doubled cells too.", "The splittings leave out spin–orbit coupling, and are between each band and the same band of the other spin at its k-point. The largest splitting found in the top 1 eV of the filled states is 0.080 eV, between −0.69 and −0.61 eV from the valence top, at a point near k = (0.37, 0.67, 0.38). Bands are paired in order of energy, which understates a splitting where they cross. Here k is in the reciprocal axes of the conventional cell.", "The remaining notes are on the crystal's structure and ground state.", "Learned potentials relaxed some other structures of this formula and put them higher, and DFT didn't calculate them, so one may still be lower.", "The magnetic order is undecided, since the lowest states are too close to rank with confidence.", "The gap depends on the order: in r²SCAN and on the same k-points, another state, with a net moment of 7.0 μB per formula unit, has a gap that is 0.13 eV narrower."]}, "run_times": {"this_property": ["r²SCAN single point, 6 runs (spin-polarised): from 23 s (22 atoms, 64 k-points) to 78 s (44 atoms, 32 k-points) on 16 vCPUs (AMD EPYC), summing to 5.4 min."]}}